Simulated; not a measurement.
{"formula": "Zr2Te", "space_group": "C2/m", "property": "Bader charges", "method": {"name": "r²SCAN, with Bader's analysis of the density", "program": "our DFT code", "known_error": "In our tests on over 100 crystals, our DFT code's and VASP's mean charges of an element differed by 0.01 e in the median, and by about 0.3 e at most, in perchlorates, where our DFT code's match a calculation with all the electrons."}, "notes": ["Sites are numbered by element in the order of the structure's list, and are given only where an element's atoms differ by 0.05 e or more.", "A Bader charge is not an oxidation state: in a salt it's usually smaller, and in an alloy it also counts how the atoms share the space.", "Our own script averages the atoms' charges, and gives any maximum of the density on a bond between two like atoms of a non-metal or metalloid to those atoms.", "Electrons between the atoms, as in an electride, count as an atom's unless the density has a maximum there.", "The values leave out spin–orbit coupling."], "caution": "The crystal's structure or ground state is in some doubt; see the notes after the results.", "values": {"mean_charges_e": {"Zr": 0.68, "Te": -1.36}, "charges_of_unlike_sites_e": {"Zr1": 0.92, "Zr2": 0.44}, "mean_basin_volumes_Å3": {"Zr": 20.1, "Te": 29.8}}, "structure": {"cell": {"a": 10.863, "b": 3.677, "c": 7.882, "beta": 117.05}, "sites": [["Zr", "4i", 0.0488, 0, 0.3282], ["Zr", "4i", 0.3584, 0, 0.9711], ["Te", "4i", 0.3273, 0, 0.3326]], "relaxed_in": "r²SCAN", "starting_structure": "a calculated one from the Alexandria database"}, "ground_state": {"method": "r²SCAN", "program": "our DFT code", "energy_above_hull_meV_per_atom": 94, "magnetic_order": "none"}, "notes_on_the_results": {"notes": ["The remaining notes are on the crystal's structure and ground state.", "The crystal lies 94 meV per atom above another structure of this formula, one built by analogy with a form of Zr₂Se, in space group Pnnm.", "Another structure of this formula, one from the Materials Project in space group Pnma, lies 92 meV per atom below the crystal."]}, "run_times": {"this_property": ["Our DFT code, r²SCAN single point with Bader charges (6 atoms, 735 k-points): 31 s on 4 vCPUs (AMD EPYC)."]}}